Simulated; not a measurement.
{"series": "A free film of monoclinic (P2₁/c) ZrO2 with (-111) faces, 6 layers of cations thick, at its crystal's own lattice, bare, doped with 1 × (2 Y for Zr and 1 O vacancy) in the cell", "what_changes": "the cell, in which a larger one dilutes the dopants", "about": "These values are gathered from the members' own records, and the series may have further members that aren't given here. A pair of members is compared in the methods that have both. The methods disagree on it if two put it in opposite orders, each by more than any stated margin, and it's otherwise too close to tell if one is within that margin. Signs are counted likewise. A percentage is null where the mean size is within the margin. Agreement between methods doesn't show that they're right.", "quantities": [{"quantity": "the segregation energy from the middle to the top layer, in eV for each atom of the first-named dopant", "methods_and_checks": ["Single points, in VASP unless another code is named, on r²SCAN+rVV10 structures that the learned potential PET-MAD searched, at 0 K with static nuclei. One-shot HSE06 is HSE06's energy and levels on r²SCAN+rVV10's orbitals, without self-consistency. Each member is in the lowest form that was found to keep its phase and its dopants' depth, and their sites in those needn't be alike. r²SCAN+rVV10's segregation energies, against 4 estimated from annealed surfaces (Y in ZrO2 and Al2O3, Ca in MgO and Mg in Al2O3): 143% off on average (our mark is 50%), and 3 are too large in size; 4 of 4 have the right sign. This missed our marks. Their trends across dopants, and the solution energies, are unchecked. A search with twice the effort, from another seed, found a lower form, by over 0.05 eV a cell, in 3 of 35 of the dopants' depths that keep their phase. The largest gain was 1.05 eV a cell, or 70% of their mean solution energy."], "members": [{"member": "1×1", "note": "Its record lists doubts. With the dopants in the second layer, the O vacancy has ended at or partly at the top face, so the values there include its own segregation.", "r²SCAN+rVV10": -1.004, "r²SCAN": -0.979, "PBEsol": -0.949, "LDA": -0.992, "one-shot HSE06": -0.986}, {"member": "2×1", "note": "Its record lists doubts. With the dopants in the second layer, the O vacancy has ended at or partly at the top face, so the values there include its own segregation.", "r²SCAN+rVV10": -1.127, "r²SCAN": -1.064, "PBEsol": -1.028, "LDA": -1.104, "one-shot HSE06": -1.044}], "agreement": {"margin": 0.03, "all methods": {"on_each_member's_sign": {"agree": 2, "disagree": 0}, "on_each_pair's_order": {"agree": 1, "disagree": 0}}, "r²SCAN against r²SCAN+rVV10": {"on_each_member's_sign": {"agree": 2, "disagree": 0}, "on_each_pair's_order": {"agree": 1, "disagree": 0}, "mean_difference": 0.044, "mean_absolute_difference_as_percent_of_the_mean_size": 4.1, "mean_absolute_difference_in_changes_between_members_as_percent_of_their_mean_size": 30.9}, "PBEsol against r²SCAN+rVV10": {"on_each_member's_sign": {"agree": 2, "disagree": 0}, "on_each_pair's_order": {"agree": 1, "disagree": 0}, "mean_difference": 0.077, "mean_absolute_difference_as_percent_of_the_mean_size": 7.2, "mean_absolute_difference_in_changes_between_members_as_percent_of_their_mean_size": 35.8}, "LDA against r²SCAN+rVV10": {"on_each_member's_sign": {"agree": 2, "disagree": 0}, "on_each_pair's_order": {"agree": 1, "disagree": 0}, "mean_difference": 0.0175, "mean_absolute_difference_as_percent_of_the_mean_size": 1.6, "mean_absolute_difference_in_changes_between_members_as_percent_of_their_mean_size": 8.9}, "one-shot HSE06 against r²SCAN+rVV10": {"on_each_member's_sign": {"agree": 2, "disagree": 0}, "on_each_pair's_order": {"agree": 1, "disagree": 0}, "mean_difference": 0.0505, "mean_absolute_difference_as_percent_of_the_mean_size": 4.7, "mean_absolute_difference_in_changes_between_members_as_percent_of_their_mean_size": 52.8}}}, {"quantity": "the segregation energy from the middle to the second layer, in eV for each atom of the first-named dopant", "methods_and_checks": ["Single points, in VASP unless another code is named, on r²SCAN+rVV10 structures that the learned potential PET-MAD searched, at 0 K with static nuclei. One-shot HSE06 is HSE06's energy and levels on r²SCAN+rVV10's orbitals, without self-consistency. Each member is in the lowest form that was found to keep its phase and its dopants' depth, and their sites in those needn't be alike. r²SCAN+rVV10's segregation energies, against 4 estimated from annealed surfaces (Y in ZrO2 and Al2O3, Ca in MgO and Mg in Al2O3): 143% off on average (our mark is 50%), and 3 are too large in size; 4 of 4 have the right sign. This missed our marks. Their trends across dopants, and the solution energies, are unchecked. A search with twice the effort, from another seed, found a lower form, by over 0.05 eV a cell, in 3 of 35 of the dopants' depths that keep their phase. The largest gain was 1.05 eV a cell, or 70% of their mean solution energy."], "members": [{"member": "1×1", "note": "Its record lists doubts. With the dopants in the second layer, the O vacancy has ended at or partly at the top face, so the values there include its own segregation.", "r²SCAN+rVV10": -0.547, "r²SCAN": -0.503, "PBEsol": -0.506, "LDA": -0.598, "one-shot HSE06": -0.505}, {"member": "2×1", "note": "Its record lists doubts. With the dopants in the second layer, the O vacancy has ended at or partly at the top face, so the values there include its own segregation.", "r²SCAN+rVV10": -0.344, "r²SCAN": -0.298, "PBEsol": -0.284, "LDA": -0.34, "one-shot HSE06": -0.288}], "agreement": {"margin": 0.03, "all methods": {"on_each_member's_sign": {"agree": 2, "disagree": 0}, "on_each_pair's_order": {"agree": 1, "disagree": 0}}, "r²SCAN against r²SCAN+rVV10": {"on_each_member's_sign": {"agree": 2, "disagree": 0}, "on_each_pair's_order": {"agree": 1, "disagree": 0}, "mean_difference": 0.045, "mean_absolute_difference_as_percent_of_the_mean_size": 10.1, "mean_absolute_difference_in_changes_between_members_as_percent_of_their_mean_size": 1.0}, "PBEsol against r²SCAN+rVV10": {"on_each_member's_sign": {"agree": 2, "disagree": 0}, "on_each_pair's_order": {"agree": 1, "disagree": 0}, "mean_difference": 0.0505, "mean_absolute_difference_as_percent_of_the_mean_size": 11.3, "mean_absolute_difference_in_changes_between_members_as_percent_of_their_mean_size": 9.4}, "LDA against r²SCAN+rVV10": {"on_each_member's_sign": {"agree": 2, "disagree": 0}, "on_each_pair's_order": {"agree": 1, "disagree": 0}, "mean_difference": -0.0235, "mean_absolute_difference_as_percent_of_the_mean_size": 6.2, "mean_absolute_difference_in_changes_between_members_as_percent_of_their_mean_size": 27.1}, "one-shot HSE06 against r²SCAN+rVV10": {"on_each_member's_sign": {"agree": 2, "disagree": 0}, "on_each_pair's_order": {"agree": 1, "disagree": 0}, "mean_difference": 0.049, "mean_absolute_difference_as_percent_of_the_mean_size": 11.0, "mean_absolute_difference_in_changes_between_members_as_percent_of_their_mean_size": 6.9}}}, {"quantity": "the segregation energy from the second to the top layer, in eV for each atom of the first-named dopant", "methods_and_checks": ["Single points, in VASP unless another code is named, on r²SCAN+rVV10 structures that the learned potential PET-MAD searched, at 0 K with static nuclei. One-shot HSE06 is HSE06's energy and levels on r²SCAN+rVV10's orbitals, without self-consistency. Each member is in the lowest form that was found to keep its phase and its dopants' depth, and their sites in those needn't be alike. r²SCAN+rVV10's segregation energies, against 4 estimated from annealed surfaces (Y in ZrO2 and Al2O3, Ca in MgO and Mg in Al2O3): 143% off on average (our mark is 50%), and 3 are too large in size; 4 of 4 have the right sign. This missed our marks. Their trends across dopants, and the solution energies, are unchecked. A search with twice the effort, from another seed, found a lower form, by over 0.05 eV a cell, in 3 of 35 of the dopants' depths that keep their phase. The largest gain was 1.05 eV a cell, or 70% of their mean solution energy."], "members": [{"member": "1×1", "note": "Its record lists doubts. With the dopants in the second layer, the O vacancy has ended at or partly at the top face, so the values there include its own segregation.", "r²SCAN+rVV10": -0.457, "r²SCAN": -0.476, "PBEsol": -0.443, "LDA": -0.394, "one-shot HSE06": -0.481}, {"member": "2×1", "note": "Its record lists doubts. With the dopants in the second layer, the O vacancy has ended at or partly at the top face, so the values there include its own segregation.", "r²SCAN+rVV10": -0.782, "r²SCAN": -0.766, "PBEsol": -0.744, "LDA": -0.764, "one-shot HSE06": -0.757}], "agreement": {"margin": 0.03, "all methods": {"on_each_member's_sign": {"agree": 2, "disagree": 0}, "on_each_pair's_order": {"agree": 1, "disagree": 0}}, "r²SCAN against r²SCAN+rVV10": {"on_each_member's_sign": {"agree": 2, "disagree": 0}, "on_each_pair's_order": {"agree": 1, "disagree": 0}, "mean_difference": -0.0015, "mean_absolute_difference_as_percent_of_the_mean_size": 2.8, "mean_absolute_difference_in_changes_between_members_as_percent_of_their_mean_size": 10.8}, "PBEsol against r²SCAN+rVV10": {"on_each_member's_sign": {"agree": 2, "disagree": 0}, "on_each_pair's_order": {"agree": 1, "disagree": 0}, "mean_difference": 0.026, "mean_absolute_difference_as_percent_of_the_mean_size": 4.2, "mean_absolute_difference_in_changes_between_members_as_percent_of_their_mean_size": 7.4}, "LDA against r²SCAN+rVV10": {"on_each_member's_sign": {"agree": 2, "disagree": 0}, "on_each_pair's_order": {"agree": 1, "disagree": 0}, "mean_difference": 0.0405, "mean_absolute_difference_as_percent_of_the_mean_size": 6.5, "mean_absolute_difference_in_changes_between_members_as_percent_of_their_mean_size": 13.8}, "one-shot HSE06 against r²SCAN+rVV10": {"on_each_member's_sign": {"agree": 2, "disagree": 0}, "on_each_pair's_order": {"agree": 1, "disagree": 0}, "mean_difference": 0.0005, "mean_absolute_difference_as_percent_of_the_mean_size": 4.0, "mean_absolute_difference_in_changes_between_members_as_percent_of_their_mean_size": 15.1}}}, {"quantity": "the solution energy in the middle, against the dopants' and the host's own compounds, in eV for each atom of the first-named dopant", "methods_and_checks": ["Single points, in VASP unless another code is named, on r²SCAN+rVV10 structures that the learned potential PET-MAD searched, at 0 K with static nuclei. One-shot HSE06 is HSE06's energy and levels on r²SCAN+rVV10's orbitals, without self-consistency. Each member is in the lowest form that was found to keep its phase and its dopants' depth, and their sites in those needn't be alike. r²SCAN+rVV10's segregation energies, against 4 estimated from annealed surfaces (Y in ZrO2 and Al2O3, Ca in MgO and Mg in Al2O3): 143% off on average (our mark is 50%), and 3 are too large in size; 4 of 4 have the right sign. This missed our marks. Their trends across dopants, and the solution energies, are unchecked. A search with twice the effort, from another seed, found a lower form, by over 0.05 eV a cell, in 3 of 35 of the dopants' depths that keep their phase. The largest gain was 1.05 eV a cell, or 70% of their mean solution energy."], "members": [{"member": "1×1", "note": "Its record lists doubts. With the dopants in the second layer, the O vacancy has ended at or partly at the top face, so the values there include its own segregation.", "r²SCAN+rVV10": 0.698, "r²SCAN": 0.708, "PBEsol": 0.661, "LDA": 0.635, "one-shot HSE06": 0.687}, {"member": "2×1", "note": "Its record lists doubts. With the dopants in the second layer, the O vacancy has ended at or partly at the top face, so the values there include its own segregation.", "r²SCAN+rVV10": 0.752, "r²SCAN": 0.725, "PBEsol": 0.662, "LDA": 0.66, "one-shot HSE06": 0.666}], "agreement": {"margin": 0.03, "all methods": {"on_each_member's_sign": {"agree": 2, "disagree": 0}, "on_each_pair's_order": {"agree": 0, "disagree": 0, "too_close_to_tell": 1}}, "r²SCAN against r²SCAN+rVV10": {"on_each_member's_sign": {"agree": 2, "disagree": 0}, "on_each_pair's_order": {"agree": 0, "disagree": 0, "too_close_to_tell": 1}, "mean_difference": -0.0085, "mean_absolute_difference_as_percent_of_the_mean_size": 2.6, "mean_absolute_difference_in_changes_between_members_as_percent_of_their_mean_size": 68.5}, "PBEsol against r²SCAN+rVV10": {"on_each_member's_sign": {"agree": 2, "disagree": 0}, "on_each_pair's_order": {"agree": 0, "disagree": 0, "too_close_to_tell": 1}, "mean_difference": -0.0635, "mean_absolute_difference_as_percent_of_the_mean_size": 8.8, "mean_absolute_difference_in_changes_between_members_as_percent_of_their_mean_size": 98.1}, "LDA against r²SCAN+rVV10": {"on_each_member's_sign": {"agree": 2, "disagree": 0}, "on_each_pair's_order": {"agree": 0, "disagree": 0, "too_close_to_tell": 1}, "mean_difference": -0.0775, "mean_absolute_difference_as_percent_of_the_mean_size": 10.7, "mean_absolute_difference_in_changes_between_members_as_percent_of_their_mean_size": 53.7}, "one-shot HSE06 against r²SCAN+rVV10": {"on_each_member's_sign": {"agree": 2, "disagree": 0}, "on_each_pair's_order": {"agree": 0, "disagree": 0, "too_close_to_tell": 1}, "mean_difference": -0.0485, "mean_absolute_difference_as_percent_of_the_mean_size": 6.7, "mean_absolute_difference_in_changes_between_members_as_percent_of_their_mean_size": 138.9}}}, {"quantity": "the solution energy in the top layer, against the dopants' and the host's own compounds, in eV for each atom of the first-named dopant", "methods_and_checks": ["Single points, in VASP unless another code is named, on r²SCAN+rVV10 structures that the learned potential PET-MAD searched, at 0 K with static nuclei. One-shot HSE06 is HSE06's energy and levels on r²SCAN+rVV10's orbitals, without self-consistency. Each member is in the lowest form that was found to keep its phase and its dopants' depth, and their sites in those needn't be alike. r²SCAN+rVV10's segregation energies, against 4 estimated from annealed surfaces (Y in ZrO2 and Al2O3, Ca in MgO and Mg in Al2O3): 143% off on average (our mark is 50%), and 3 are too large in size; 4 of 4 have the right sign. This missed our marks. Their trends across dopants, and the solution energies, are unchecked. A search with twice the effort, from another seed, found a lower form, by over 0.05 eV a cell, in 3 of 35 of the dopants' depths that keep their phase. The largest gain was 1.05 eV a cell, or 70% of their mean solution energy."], "members": [{"member": "1×1", "note": "Its record lists doubts. With the dopants in the second layer, the O vacancy has ended at or partly at the top face, so the values there include its own segregation.", "r²SCAN+rVV10": -0.306, "r²SCAN": -0.271, "PBEsol": -0.288, "LDA": -0.357, "one-shot HSE06": -0.299}, {"member": "2×1", "note": "Its record lists doubts. With the dopants in the second layer, the O vacancy has ended at or partly at the top face, so the values there include its own segregation.", "r²SCAN+rVV10": -0.375, "r²SCAN": -0.34, "PBEsol": -0.367, "LDA": -0.444, "one-shot HSE06": -0.378}], "agreement": {"margin": 0.03, "all methods": {"on_each_member's_sign": {"agree": 2, "disagree": 0}, "on_each_pair's_order": {"agree": 1, "disagree": 0}}, "r²SCAN against r²SCAN+rVV10": {"on_each_member's_sign": {"agree": 2, "disagree": 0}, "on_each_pair's_order": {"agree": 1, "disagree": 0}, "mean_difference": 0.035, "mean_absolute_difference_as_percent_of_the_mean_size": 10.3, "mean_absolute_difference_in_changes_between_members_as_percent_of_their_mean_size": 0.0}, "PBEsol against r²SCAN+rVV10": {"on_each_member's_sign": {"agree": 2, "disagree": 0}, "on_each_pair's_order": {"agree": 1, "disagree": 0}, "mean_difference": 0.013, "mean_absolute_difference_as_percent_of_the_mean_size": 3.8, "mean_absolute_difference_in_changes_between_members_as_percent_of_their_mean_size": 14.5}, "LDA against r²SCAN+rVV10": {"on_each_member's_sign": {"agree": 2, "disagree": 0}, "on_each_pair's_order": {"agree": 1, "disagree": 0}, "mean_difference": -0.06, "mean_absolute_difference_as_percent_of_the_mean_size": 17.6, "mean_absolute_difference_in_changes_between_members_as_percent_of_their_mean_size": 26.1}, "one-shot HSE06 against r²SCAN+rVV10": {"on_each_member's_sign": {"agree": 2, "disagree": 0}, "on_each_pair's_order": {"agree": 1, "disagree": 0}, "mean_difference": 0.002, "mean_absolute_difference_as_percent_of_the_mean_size": 1.5, "mean_absolute_difference_in_changes_between_members_as_percent_of_their_mean_size": 14.5}}}, {"quantity": "the change in the top's vacuum level over the bottom's, with the dopants in the top layer, in eV", "methods_and_checks": ["Single points, in VASP unless another code is named, on r²SCAN+rVV10 structures that the learned potential PET-MAD searched, at 0 K with static nuclei. One-shot HSE06 is HSE06's energy and levels on r²SCAN+rVV10's orbitals, without self-consistency. Each member is in the lowest form that was found to keep its phase and its dopants' depth, and their sites in those needn't be alike. It hasn't been checked against measurements. A search with twice the effort, from another seed, found a lower form, by over 0.05 eV a cell, in 3 of 35 of the dopants' depths that keep their phase. The largest gain was 1.05 eV a cell, or 70% of their mean solution energy. A doped film often has several nearly tied forms, and which is lowest can change the vacuum's step by 1 eV, or as much as its whole size."], "members": [{"member": "1×1", "note": "Its record lists doubts. With the dopants in the second layer, the O vacancy has ended at or partly at the top face, so the values there include its own segregation.", "r²SCAN+rVV10": -1.05, "r²SCAN": -1.05, "PBEsol": -1.01, "LDA": -1.01}, {"member": "2×1", "note": "Its record lists doubts. With the dopants in the second layer, the O vacancy has ended at or partly at the top face, so the values there include its own segregation.", "r²SCAN+rVV10": -0.49, "r²SCAN": -0.49, "PBEsol": -0.47, "LDA": -0.47}], "agreement": {"margin": 0.05, "all methods": {"on_each_member's_sign": {"agree": 2, "disagree": 0}, "on_each_pair's_order": {"agree": 1, "disagree": 0}}, "r²SCAN against r²SCAN+rVV10": {"on_each_member's_sign": {"agree": 2, "disagree": 0}, "on_each_pair's_order": {"agree": 1, "disagree": 0}, "mean_difference": 0.0, "mean_absolute_difference_as_percent_of_the_mean_size": 0.0, "mean_absolute_difference_in_changes_between_members_as_percent_of_their_mean_size": 0.0}, "PBEsol against r²SCAN+rVV10": {"on_each_member's_sign": {"agree": 2, "disagree": 0}, "on_each_pair's_order": {"agree": 1, "disagree": 0}, "mean_difference": 0.03, "mean_absolute_difference_as_percent_of_the_mean_size": 3.9, "mean_absolute_difference_in_changes_between_members_as_percent_of_their_mean_size": 3.6}, "LDA against r²SCAN+rVV10": {"on_each_member's_sign": {"agree": 2, "disagree": 0}, "on_each_pair's_order": {"agree": 1, "disagree": 0}, "mean_difference": 0.03, "mean_absolute_difference_as_percent_of_the_mean_size": 3.9, "mean_absolute_difference_in_changes_between_members_as_percent_of_their_mean_size": 3.6}}}]}